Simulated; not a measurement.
{"formula": "HoRh3B2", "space_group": "P6/mmm", "property": "Bader charges", "method": {"name": "r²SCAN, with Bader's analysis of the density", "program": "our DFT code", "known_error": "In our tests on ten compounds of lanthanides with 4f in the core, our DFT code's charge on the lanthanide was 0.03 to 0.08 e higher than VASP's, and no other element's differed by more."}, "notes": ["A Bader charge is not an oxidation state: in a salt it's usually smaller, and in an alloy it also counts how the atoms share the space.", "Our own script averages the atoms' charges, and gives any maximum of the density on a bond between two like atoms of a non-metal or metalloid to those atoms.", "Electrons between the atoms, as in an electride, count as an atom's unless the density has a maximum there.", "The remaining notes are on the crystal's structure and ground state.", "Ho is calculated as trivalent, with its 4f electrons held in the core, so their moment and levels are left out. Its PAW file is pslibrary's, regenerated with an added f projector that was set by agreement with VASP."], "structure": {"cell": {"a": 5.378, "c": 3.11}, "sites": [["Ho", "1a", 0, 0, 0], ["Rh", "3g", 0.5, 0, 0.5], ["B", "2c", "1/3", "2/3", 0]], "relaxed_in": "r²SCAN", "starting_structure": "a calculated one from the Materials Project"}, "values": {"mean_charges_e": {"Ho": 1.66, "Rh": -0.49, "B": -0.09}, "mean_basin_volumes_Å3": {"Ho": 14.7, "Rh": 15.8, "B": 7.8}}, "ground_state": {"method": "r²SCAN", "program": "our DFT code", "energy_above_hull_meV_per_atom": 0, "magnetic_order_without_4f_moments": "none"}, "run_times": {"this_property": ["Our DFT code, r²SCAN single point with Bader charges (6 atoms, 1,296 k-points): 25 s on 4 vCPUs (AMD EPYC)."]}}